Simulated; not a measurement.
{"formula": "PbO", "space_group": "Pbcm", "property": "infrared spectrum", "method": {"name": "r²SCAN+rVV10, from the harmonic vibrations at Γ and the Born charges, with the response to a field in r²SCAN", "program": "dft", "known_error": "In our tests of r²SCAN on 200 measured infrared and Raman lines of 41 crystals, half of the frequencies were within 1.6% and nine in ten within 7%, soft ones worst, but no intensity was compared with a measurement."}, "notes": ["The lines are at their harmonic, transverse frequencies. Stability away from Γ wasn't calculated. Only some are described one by one, mostly the strongest. Intensities are areas, averaged over directions and for a mole of the formula as it's written. A relative one has the largest as 100, and is null where symmetry forbids the line. Brackets give the direction of the field that is absorbed. Only the main shares of the kinetic energy are given. A line with no motion named may still stretch bonds.", "The values leave out spin–orbit coupling.", "The remaining notes are on the crystal's structure and ground state.", "The crystal's relaxation began in space group Pca2_1 with 8 atoms in the primitive cell, and ended within 0.03 Å of the higher symmetry of space group Pbcm.", "The gap in r²SCAN+rVV10 is typically 20 to 30% too narrow, by our tests.", "With spin–orbit coupling a gap in r²SCAN+rVV10 is usually too narrow, so it needn't be nearer the real one than the gap without."], "values": {"infrared_active_lines": 7, "strongest_line_cm-1": 74, "its_intensity_km_per_mol": 805, "total_intensity_km_per_mol": 1801, "highest_polar_longitudinal_frequency_cm-1": 534, "lines": [{"frequency_cm-1": 57, "symmetry": "B2g", "relative_intensity": null, "raman_active": true, "kinetic_energy": "Pb 100%"}, {"frequency_cm-1": 74, "symmetry": "B1u (∥ c)", "relative_intensity": 100, "raman_active": false, "kinetic_energy": "O 93%", "motion": "stretches Pb–O"}, {"frequency_cm-1": 292, "symmetry": "B2u (∥ b)", "relative_intensity": 41, "raman_active": false, "kinetic_energy": "O 88%"}, {"frequency_cm-1": 359, "symmetry": "B2u (∥ b)", "relative_intensity": 31, "raman_active": false, "kinetic_energy": "O 96%", "motion": "stretches Pb–O"}, {"frequency_cm-1": 363, "symmetry": "B3u (∥ a)", "relative_intensity": 4, "raman_active": false, "kinetic_energy": "O 98%"}, {"frequency_cm-1": 443, "symmetry": "B3u (∥ a)", "relative_intensity": 47, "raman_active": false, "kinetic_energy": "O 94%", "motion": "stretches Pb–O"}], "all_absorbing_lines_cm-1": [60, 74, 129, 292, 359, 363, 443], "their_relative_intensities": [0, 100, 0, 41, 31, 4, 47]}, "structure": {"cell": {"a": 5.93, "b": 5.508, "c": 4.707}, "sites": [["Pb", "4d", 0.2298, 0.0109, 0.25], ["O", "4d", 0.133, 0.407, 0.25]], "relaxed_in": "r²SCAN+rVV10", "starting_structure": "a calculated one from the Materials Project"}, "ground_state": {"method": "r²SCAN+rVV10", "program": "dft", "energy_above_hull_meV_per_atom": 0, "magnetic_order": "none"}, "notes_on_the_results": {"notes": ["By symmetry, the optical modes are 4Ag + 4B1g + 2B2g + 2B3g, seen in Raman spectra alone; B1u + 3B2u + 3B3u, seen in infrared spectra alone; and 2Au, seen in neither.", "The measured lines, matched by symmetry and order, are as quoted by Canepa et al. (arXiv:1204.2842; at 295 K).", "The Born charges, as means over directions and each element's atoms, are 2.92 for Pb and −2.92 for O."]}, "run_times": {"this_property": ["r²SCAN+rVV10 finite-difference Γ-point phonons with their ground state (8 atoms, 96 k-points): 62 s on 16 vCPUs (AMD EPYC).", "r²SCAN DFPT permittivity and Born charges with their ground state (8 atoms, 96 k-points, 8×8×8 k-mesh for the field's response in a reduced basis): 79 s on 16 vCPUs (Intel Xeon).", "Together these used 38 vCPU-minutes."]}}